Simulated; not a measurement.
{"material": "amorphous Ga₀.₉Ta₀.₁O₁.₆ on GaN", "family": "amorphous insulators on GaN and silicon carbide", "design": {"channel": "GaN", "host": "Ga", "guest": "Ta", "share": 0.1, "nitrogen": 0}, "what": "one periodic stack of amorphous Ga₀.₉Ta₀.₁O₁.₆ and GaN(0001), with two interfaces", "formula": "Ga163Ta5H18N120O86", "method": "Quenched from the melt with the learned potential PET-MAD, and partly relaxed in r²SCAN with the channel's inner planes held. The barriers use this stack's line-up, HSE06 edges for the channel, and dielectric-dependent PBE0 edges for the vibrating glass. The channel is two mirrored halves, whose backs are capped with hydrogen and face each other across a gap.", "check_against_measurements": {"summary": "Barriers for holes were compared with 18 photoemission values from three groups, mostly of simple oxides on GaN. A change of insulator within one group's values was 0.63 eV off, against 1.03 eV for predicting no change, but among the metal oxides alone it was hardly better than predicting no change. Barriers for electrons failed the same check (1.6 eV off, no better than no change), and oxynitrides, the interface's own dipole and the other properties are unchecked.", "properties": {"barrier for holes": {"bar": "missed, with an error in a change of 0.63 eV, where 0.5 was allowed and predicting no change gives 1.03", "least_change_taken_as_resolved": "0.65 eV"}}, "failed": {"barrier for electrons": "an error in a change of 1.63 eV, against a bar of 0.50 and 1.60 for predicting no change"}}, "known_limit": "Against 12 measured cases on GaN and SiC, ten of this method's conduction edges were within about 0.8 eV, as often high as low. MgO's was about 3 eV too low, and that of an oxide of Al and Ti 1.5 eV too high. So a change in the barrier for electrons between insulators was no better than predicting none.", "caveats": ["By our own rule, a cell is partly crystallised if its cations' strongest Bragg peak is over half a perfect crystal's. Glassy ones have 0.15 to 0.4 of it, and some lie between.", "The hybrid's gaps of these glasses can miss those of real films by about 2 eV either way. Silica's is 9.9 eV against a measured 8.9 (Afanas'ev and Stesmans, 2000), and MgO's barriers on GaN are 2.3 eV for holes and 0.1 for electrons, against a measured 1.2 and 2.8 (Supardan and colleagues, 2019)."], "against_photoemission": "This very pair wasn't compared. In the check's Ga₂O₃ on GaN, the insulator's conduction edge over the channel's valence edge is 0.38 eV below one group's measured value, and the barrier for holes is within 0.1 eV of one group's measured value. This design may miss by another amount.", "quench_ps": 14.1, "partly_crystallised": false, "strongest_bragg_peak_of_the_cations": 0.312, "barriers_ev": {"electrons": 0.072, "holes": 1.772}, "r2scan_gap_at_one_k_point_ev": 2.181, "largest_force_left_ev_angstrom": 0.083, "structure_from_learned_potential": {"lattice_angstrom": [[9.567, 5.524, 0.0], [-9.567, 5.524, 0.0], [0.0, 0.0, 46.827]], "sites_fractional": [["Ga", 0.9995, 0.4999, 0.5984], ["Ga", 0.1706, 0.8354, 0.5975], ["Ga", 0.9993, 0.0025, 0.6003], ["Ga", 0.1644, 0.333, 0.5996], ["Ga", 0.3342, 0.6721, 0.5996], ["Ga", 0.3325, 0.1674, 0.5986], ["Ga", 0.494, 0.4975, 0.5986], ["Ga", 0.665, 0.8324, 0.5994], ["Ga", 0.5051, 0.0044, 0.5995], ["Ga", 0.6647, 0.3334, 0.5986], ["Ga", 0.8335, 0.6656, 0.5983], ["Ga", 0.8343, 0.166, 0.598], ["N", 0.1673, 0.6672, 0.5849], ["N", 0.3387, 0.004, 0.5852], ["N", 0.1664, 0.1683, 0.5853], ["N", 0.3299, 0.5023, 0.586], ["N", 0.5004, 0.8365, 0.5853], ["N", 0.4977, 0.334, 0.5849], ["N", 0.6638, 0.6647, 0.586], ["N", 0.8322, 0.9961, 0.5851], ["N", 0.6688, 0.1695, 0.5851], ["N", 0.8321, 0.4976, 0.5848], ["N", 0.0009, 0.8355, 0.586], ["N", 0.0003, 0.3336, 0.5852], ["Ga", 0.167, 0.6666, 0.5436], ["Ga", 0.3349, 0.0011, 0.5437], ["Ga", 0.1662, 0.1668, 0.544], ["Ga", 0.3326, 0.5003, 0.5441], ["Ga", 0.4999, 0.8339, 0.5439], ["Ga", 0.4995, 0.3334, 0.5436], ["Ga", 0.6662, 0.6666, 0.5441], ["Ga", 0.8332, 0.9989, 0.5438], ["Ga", 0.667, 0.1671, 0.5437], ["Ga", 0.833, 0.4993, 0.5436], ["Ga", 0.0001, 0.8341, 0.5441], ["Ga", 0.0004, 0.3335, 0.5437], ["N", 0.0, 0.5, 0.5301], ["N", 0.1667, 0.8333, 0.5301], ["N", 0.0, 0.0, 0.5301], ["N", 0.1667, 0.3333, 0.5301], ["N", 0.3333, 0.6667, 0.5301], ["N", 0.3333, 0.1667, 0.5301], ["N", 0.5, 0.5, 0.5301], ["N", 0.6667, 0.8333, 0.5301], ["N", 0.5, 0.0, 0.5301], ["N", 0.6667, 0.3333, 0.5301], ["N", 0.8333, 0.6667, 0.5301], ["N", 0.8333, 0.1667, 0.5301], ["Ga", 0.0, 0.5, 0.4883], ["Ga", 0.1667, 0.8333, 0.4883], ["Ga", 0.0, 0.0, 0.4883], ["Ga", 0.1667, 0.3333, 0.4883], ["Ga", 0.3333, 0.6667, 0.4883], ["Ga", 0.3333, 0.1667, 0.4883], ["Ga", 0.5, 0.5, 0.4883], ["Ga", 0.6667, 0.8333, 0.4883], ["Ga", 0.5, 0.0, 0.4883], ["Ga", 0.6667, 0.3333, 0.4883], ["Ga", 0.8333, 0.6667, 0.4883], ["Ga", 0.8333, 0.1667, 0.4883], ["N", 0.1667, 0.6667, 0.4746], ["N", 0.3333, 1.0, 0.4746], ["N", 0.1667, 0.1667, 0.4746], ["N", 0.3333, 0.5, 0.4746], ["N", 0.5, 0.8333, 0.4746], ["N", 0.5, 0.3333, 0.4746], ["N", 0.6667, 0.6667, 0.4746], ["N", 0.8333, 1.0, 0.4746], ["N", 0.6667, 0.1667, 0.4746], ["N", 0.8333, 0.5, 0.4746], ["N", 0.0, 0.8333, 0.4746], ["N", 1.0, 0.3333, 0.4746], ["Ga", 0.1667, 0.6667, 0.4328], ["Ga", 0.3333, 1.0, 0.4328], ["Ga", 0.1667, 0.1667, 0.4328], ["Ga", 0.3333, 0.5, 0.4328], ["Ga", 0.5, 0.8333, 0.4328], ["Ga", 0.5, 0.3333, 0.4328], ["Ga", 0.6667, 0.6667, 0.4328], ["Ga", 0.8333, 1.0, 0.4328], ["Ga", 0.6667, 0.1667, 0.4328], ["Ga", 0.8333, 0.5, 0.4328], ["Ga", 0.0, 0.8333, 0.4328], ["Ga", 1.0, 0.3333, 0.4328], ["N", 0.0, 0.5, 0.4191], ["N", 0.1667, 0.8333, 0.4191], ["N", 0.0, 0.0, 0.4191], ["N", 0.1667, 0.3333, 0.4191], ["N", 0.3333, 0.6667, 0.4191], ["N", 0.3333, 0.1667, 0.4191], ["N", 0.5, 0.5, 0.4191], ["N", 0.6667, 0.8333, 0.4191], ["N", 0.5, 0.0, 0.4191], ["N", 0.6667, 0.3333, 0.4191], ["N", 0.8333, 0.6667, 0.4191], ["N", 0.8333, 0.1667, 0.4191], ["Ga", 0.0, 0.5, 0.3773], ["Ga", 0.1667, 0.8333, 0.3773], ["Ga", 0.0, 0.0, 0.3773], ["Ga", 0.1667, 0.3333, 0.3773], ["Ga", 0.3333, 0.6667, 0.3773], ["Ga", 0.3333, 0.1667, 0.3773], ["Ga", 0.5, 0.5, 0.3773], ["Ga", 0.6667, 0.8333, 0.3773], ["Ga", 0.5, 0.0, 0.3773], ["Ga", 0.6667, 0.3333, 0.3773], ["Ga", 0.8333, 0.6667, 0.3773], ["Ga", 0.8333, 0.1667, 0.3773], ["N", 0.1667, 0.6667, 0.3637], ["N", 0.3333, 1.0, 0.3637], ["N", 0.1667, 0.1667, 0.3637], ["N", 0.3333, 0.5, 0.3637], ["N", 0.5, 0.8333, 0.3637], ["N", 0.5, 0.3333, 0.3637], ["N", 0.6667, 0.6667, 0.3637], ["N", 0.8333, 1.0, 0.3637], ["N", 0.6667, 0.1667, 0.3637], ["N", 0.8333, 0.5, 0.3637], ["N", 0.0, 0.8333, 0.3637], ["N", 1.0, 0.3333, 0.3637], ["H", 0.3333, 1.0, 0.3419], ["H", 0.1667, 0.1667, 0.3419], ["H", 0.3333, 0.5, 0.3419], ["H", 0.5, 0.8333, 0.3419], ["H", 0.6667, 0.6667, 0.3419], ["H", 0.6667, 0.1667, 0.3419], ["H", 0.8333, 0.5, 0.3419], ["H", 0.0, 0.8333, 0.3419], ["H", 1.0, 0.3333, 0.3419], ["Ga", 0.0046, 0.4987, 0.9979], ["Ga", 0.1669, 0.8358, 0.9993], ["Ga", 0.004, 0.005, 0.0003], ["Ga", 0.1711, 0.3366, 0.9995], ["Ga", 0.3341, 0.6688, 0.0001], ["Ga", 0.3409, 0.1713, 0.9969], ["Ga", 0.5072, 0.5181, 0.0021], ["Ga", 0.6552, 0.8143, 0.0008], ["Ga", 0.5005, 0.9987, 1.0], ["Ga", 0.6722, 0.336, 0.9995], ["Ga", 0.8392, 0.6678, 0.0017], ["Ga", 0.8333, 0.1647, 0.9988], ["N", 0.1648, 0.6681, 0.0132], ["N", 0.3346, 0.0023, 0.0129], ["N", 0.173, 0.1702, 0.0128], ["N", 0.3333, 0.5015, 0.0143], ["N", 0.4994, 0.8312, 0.0145], ["N", 0.5061, 0.3433, 0.0118], ["N", 0.6788, 0.6677, 0.0177], ["N", 0.8271, 0.9932, 0.0115], ["N", 0.6687, 0.1675, 0.0132], ["N", 0.8396, 0.5, 0.0131], ["N", 0.0032, 0.8387, 0.014], ["N", 0.001, 0.3308, 0.0134], ["Ga", 0.1659, 0.6667, 0.0548], ["Ga", 0.3331, 0.0004, 0.0546], ["Ga", 0.1683, 0.1675, 0.0547], ["Ga", 0.333, 0.5002, 0.0556], ["Ga", 0.4997, 0.8329, 0.0556], ["Ga", 0.5007, 0.3346, 0.0544], ["Ga", 0.6685, 0.6671, 0.0574], ["Ga", 0.832, 0.9989, 0.0546], ["Ga", 0.6671, 0.1667, 0.055], ["Ga", 0.8346, 0.4997, 0.055], ["Ga", 0.0007, 0.8341, 0.0554], ["Ga", 0.0004, 0.3333, 0.0549], ["N", 0.0, 0.5, 0.0691], ["N", 0.1667, 0.8333, 0.0691], ["N", 0.0, 0.0, 0.0691], ["N", 0.1667, 0.3333, 0.0691], ["N", 0.3333, 0.6667, 0.0691], ["N", 0.3333, 0.1667, 0.0691], ["N", 0.5, 0.5, 0.0691], ["N", 0.6667, 0.8333, 0.0691], ["N", 0.5, 0.0, 0.0691], ["N", 0.6667, 0.3333, 0.0691], ["N", 0.8333, 0.6667, 0.0691], ["N", 0.8333, 0.1667, 0.0691], ["Ga", 0.0, 0.5, 0.1109], ["Ga", 0.1667, 0.8333, 0.1109], ["Ga", 0.0, 0.0, 0.1109], ["Ga", 0.1667, 0.3333, 0.1109], ["Ga", 0.3333, 0.6667, 0.1109], ["Ga", 0.3333, 0.1667, 0.1109], ["Ga", 0.5, 0.5, 0.1109], ["Ga", 0.6667, 0.8333, 0.1109], ["Ga", 0.5, 0.0, 0.1109], ["Ga", 0.6667, 0.3333, 0.1109], ["Ga", 0.8333, 0.6667, 0.1109], ["Ga", 0.8333, 0.1667, 0.1109], ["N", 0.1667, 0.6667, 0.1246], ["N", 0.3333, 1.0, 0.1246], ["N", 0.1667, 0.1667, 0.1246], ["N", 0.3333, 0.5, 0.1246], ["N", 0.5, 0.8333, 0.1246], ["N", 0.5, 0.3333, 0.1246], ["N", 0.6667, 0.6667, 0.1246], ["N", 0.8333, 1.0, 0.1246], ["N", 0.6667, 0.1667, 0.1246], ["N", 0.8333, 0.5, 0.1246], ["N", 0.0, 0.8333, 0.1246], ["N", 1.0, 0.3333, 0.1246], ["Ga", 0.1667, 0.6667, 0.1664], ["Ga", 0.3333, 1.0, 0.1664], ["Ga", 0.1667, 0.1667, 0.1664], ["Ga", 0.3333, 0.5, 0.1664], ["Ga", 0.5, 0.8333, 0.1664], ["Ga", 0.5, 0.3333, 0.1664], ["Ga", 0.6667, 0.6667, 0.1664], ["Ga", 0.8333, 1.0, 0.1664], ["Ga", 0.6667, 0.1667, 0.1664], ["Ga", 0.8333, 0.5, 0.1664], ["Ga", 0.0, 0.8333, 0.1664], ["Ga", 1.0, 0.3333, 0.1664], ["N", 0.0, 0.5, 0.1801], ["N", 0.1667, 0.8333, 0.1801], ["N", 0.0, 0.0, 0.1801], ["N", 0.1667, 0.3333, 0.1801], ["N", 0.3333, 0.6667, 0.1801], ["N", 0.3333, 0.1667, 0.1801], ["N", 0.5, 0.5, 0.1801], ["N", 0.6667, 0.8333, 0.1801], ["N", 0.5, 0.0, 0.1801], ["N", 0.6667, 0.3333, 0.1801], ["N", 0.8333, 0.6667, 0.1801], ["N", 0.8333, 0.1667, 0.1801], ["Ga", 0.0, 0.5, 0.2219], ["Ga", 0.1667, 0.8333, 0.2219], ["Ga", 0.0, 0.0, 0.2219], ["Ga", 0.1667, 0.3333, 0.2219], ["Ga", 0.3333, 0.6667, 0.2219], ["Ga", 0.3333, 0.1667, 0.2219], ["Ga", 0.5, 0.5, 0.2219], ["Ga", 0.6667, 0.8333, 0.2219], ["Ga", 0.5, 0.0, 0.2219], ["Ga", 0.6667, 0.3333, 0.2219], ["Ga", 0.8333, 0.6667, 0.2219], ["Ga", 0.8333, 0.1667, 0.2219], ["N", 0.1667, 0.6667, 0.2355], ["N", 0.3333, 1.0, 0.2355], ["N", 0.1667, 0.1667, 0.2355], ["N", 0.3333, 0.5, 0.2355], ["N", 0.5, 0.8333, 0.2355], ["N", 0.5, 0.3333, 0.2355], ["N", 0.6667, 0.6667, 0.2355], ["N", 0.8333, 1.0, 0.2355], ["N", 0.6667, 0.1667, 0.2355], ["N", 0.8333, 0.5, 0.2355], ["N", 0.0, 0.8333, 0.2355], ["N", 1.0, 0.3333, 0.2355], ["H", 0.3333, 1.0, 0.2573], ["H", 0.1667, 0.1667, 0.2573], ["H", 0.3333, 0.5, 0.2573], ["H", 0.5, 0.8333, 0.2573], ["H", 0.6667, 0.6667, 0.2573], ["H", 0.6667, 0.1667, 0.2573], ["H", 0.8333, 0.5, 0.2573], ["H", 0.0, 0.8333, 0.2573], ["H", 1.0, 0.3333, 0.2573], ["O", 0.6372, 0.5001, 0.7291], ["O", 0.1481, 0.6562, 0.68], ["O", 0.7005, 0.8435, 0.8776], ["O", 0.765, 0.8217, 0.9323], ["Ga", 0.6586, 0.7569, 0.7836], ["Ga", 0.3543, 0.8997, 0.8706], ["Ga", 0.6552, 0.6388, 0.9443], ["O", 0.3806, 0.0726, 0.805], ["Ga", 0.794, 0.4827, 0.7186], ["Ga", 0.981, 0.6453, 0.6599], ["Ga", 0.555, 0.816, 0.7227], ["O", 0.658, 0.0882, 0.8036], ["Ga", 0.989, 0.163, 0.6618], ["Ga", 0.9359, 0.2305, 0.8867], ["Ga", 0.8209, 0.2058, 0.7075], ["O", 0.4342, 0.3398, 0.8246], ["O", 0.5082, 0.0498, 0.8563], ["Ga", 0.0955, 0.5655, 0.7736], ["O", 0.1516, 0.1236, 0.8411], ["O", 0.1869, 0.8468, 0.6364], ["Ga", 0.262, 0.5055, 0.7193], ["O", 0.8116, 0.5092, 0.6807], ["O", 0.4439, 0.9912, 0.7534], ["Ga", 0.8098, 0.3806, 0.7748], ["Ga", 0.0606, 0.8387, 0.7147], ["Ga", 0.5559, 0.1624, 0.8222], ["Ta", 0.2535, 0.3062, 0.8289], ["O", 0.834, 0.8194, 0.7687], ["O", 0.167, 0.3395, 0.9598], ["O", 0.9269, 0.8384, 0.8482], ["Ga", 0.1231, 0.4795, 0.6641], ["O", 0.6764, 0.3034, 0.8504], ["O", 0.5558, 0.4742, 0.9279], ["Ga", 0.4892, 0.0263, 0.9299], ["O", 0.9993, 0.4718, 0.9583], ["O", 0.2988, 0.499, 0.6799], ["Ga", 0.0166, 0.1807, 0.9419], ["O", 0.6227, 0.0151, 0.906], ["O", 0.7422, 0.0691, 0.7387], ["O", 0.9656, 0.3753, 0.7871], ["Ga", 0.1641, 0.9968, 0.6569], ["Ga", 0.6594, 0.4983, 0.657], ["O", 0.313, 0.7195, 0.859], ["O", 0.1429, 0.8241, 0.7477], ["Ga", 0.6496, 0.1787, 0.8828], ["Ga", 0.4907, 0.67, 0.661], ["O", 0.192, 0.3215, 0.7934], ["Ga", 0.0162, 0.2451, 0.7774], ["O", 0.9973, 0.32, 0.686], ["O", 0.5516, 0.6617, 0.9726], ["O", 0.2228, 0.421, 0.8532], ["O", 0.3479, 0.6916, 0.6394], ["O", 0.8543, 0.178, 0.9585], ["Ga", 0.7816, 0.4909, 0.8517], ["O", 0.6395, 0.3217, 0.7913], ["O", 0.4524, 0.6247, 0.7274], ["O", 0.7317, 0.8388, 0.72], ["O", 0.4957, 0.8281, 0.6856], ["O", 0.341, 0.9961, 0.6786], ["Ga", 0.6091, 0.017, 0.7673], ["Ga", 0.7298, 0.6816, 0.7104], ["Ga", 0.3191, 0.3296, 0.662], ["O", 0.8373, 0.1431, 0.6362], ["Ta", 0.1956, 0.5145, 0.933], ["O", 0.0213, 0.0248, 0.6396], ["O", 0.1556, 0.3282, 0.6398], ["O", 0.6276, 0.6286, 0.6778], ["O", 0.6884, 0.3303, 0.9595], ["O", 0.5104, 0.5986, 0.8527], ["O", 0.9772, 0.5929, 0.855], ["O", 0.0114, 0.5122, 0.6375], ["O", 0.544, 0.5585, 0.7797], ["Ga", 0.8723, 0.9862, 0.7426], ["O", 0.3524, 0.5703, 0.9093], ["O", 0.5069, 0.9627, 0.9629], ["Ga", 0.476, 0.4826, 0.7431], ["O", 0.1288, 0.617, 0.9125], ["O", 0.2002, 0.6792, 0.8014], ["O", 0.4759, 0.3159, 0.6803], ["O", 0.8894, 0.6823, 0.7255], ["O", 0.6276, 0.3252, 0.6376], ["Ga", 0.0982, 0.9452, 0.8314], ["O", 0.7309, 0.5812, 0.8234], ["Ga", 0.6812, 0.996, 0.6569], ["O", 0.028, 0.8171, 0.9104], ["Ga", 0.3568, 0.5845, 0.8712], ["O", 0.2854, 0.1319, 0.7496], ["O", 0.3232, 0.1607, 0.6386], ["O", 0.8287, 0.6748, 0.9622], ["Ga", 0.3068, 0.8138, 0.6639], ["O", 0.8281, 0.6363, 0.6366], ["O", 0.1434, 0.5358, 0.7391], ["Ga", 0.1649, 0.7823, 0.9274], ["O", 0.9257, 0.5787, 0.7751], ["O", 0.296, 0.3633, 0.7326], ["O", 0.1726, 0.1735, 0.6837], ["O", 0.0355, 0.8293, 0.6771], ["O", 0.8991, 0.0737, 0.7921], ["O", 0.1047, 0.9, 0.7943], ["Ga", 0.8392, 0.3287, 0.9421], ["O", 0.1796, 0.857, 0.853], ["Ga", 0.5863, 0.4493, 0.8029], ["Ga", 0.1691, 0.1712, 0.725], ["Ta", 0.5085, 0.1713, 0.6666], ["O", 0.027, 0.9779, 0.7263], ["O", 0.6961, 0.8382, 0.8199], ["O", 0.1249, 0.8352, 0.9609], ["Ta", 0.2915, 0.9951, 0.77], ["O", 0.2871, 0.6398, 0.9625], ["O", 0.6513, 0.1837, 0.6889], ["O", 0.769, 0.6149, 0.8778], ["O", 0.0148, 0.1856, 0.7407], ["O", 0.4741, 0.4873, 0.6386], ["Ga", 0.9506, 0.8458, 0.9439], ["O", 0.8064, 0.3436, 0.7355], ["O", 0.0802, 0.3361, 0.911], ["Ta", 0.7016, 0.7213, 0.8525], ["O", 0.641, 0.8277, 0.6388], ["O", 0.0139, 0.0223, 0.96], ["O", 0.8204, 0.0572, 0.6854], ["Ga", 0.7852, 0.0437, 0.8225], ["O", 0.9224, 0.0807, 0.9082], ["O", 0.8334, 0.1515, 0.8545], ["O", 0.566, 0.8321, 0.7642], ["O", 0.8221, 0.3003, 0.9022], ["O", 0.531, 0.1913, 0.9107], ["O", 0.3789, 0.1768, 0.9591], ["Ga", 0.1531, 0.6788, 0.8376], ["Ga", 0.9648, 0.7612, 0.7699], ["Ga", 0.9686, 0.7412, 0.8756], ["O", 0.3291, 0.9058, 0.9091], ["Ga", 0.5264, 0.3081, 0.9389], ["Ga", 0.7377, 0.9433, 0.9107], ["O", 0.5349, 0.0291, 0.6395]]}, "structure_after_r2scan": {"lattice_angstrom": [[9.567, 5.524, 0.0], [-9.567, 5.524, 0.0], [0.0, 0.0, 46.827]], "sites_fractional": [["Ga", 0.9994, 0.5004, 0.599], ["Ga", 0.1664, 0.8346, 0.5973], ["Ga", 0.9979, 0.0032, 0.6003], ["Ga", 0.1632, 0.3331, 0.6], ["Ga", 0.3335, 0.6735, 0.6], ["Ga", 0.3302, 0.1668, 0.5988], ["Ga", 0.4932, 0.4986, 0.599], ["Ga", 0.6647, 0.8328, 0.5986], ["Ga", 0.5024, 0.0038, 0.5993], ["Ga", 0.6634, 0.3341, 0.5987], ["Ga", 0.8323, 0.6665, 0.5976], ["Ga", 0.8306, 0.1657, 0.5974], ["N", 0.1664, 0.6675, 0.585], ["N", 0.3352, 0.0026, 0.5855], ["N", 0.1651, 0.1686, 0.5855], ["N", 0.3287, 0.503, 0.5865], ["N", 0.4993, 0.8368, 0.5852], ["N", 0.4959, 0.3342, 0.5852], ["N", 0.6624, 0.6643, 0.5857], ["N", 0.8317, 0.9975, 0.5849], ["N", 0.6654, 0.1695, 0.585], ["N", 0.832, 0.4979, 0.585], ["N", 0.9989, 0.8368, 0.5857], ["N", 0.999, 0.3338, 0.5856], ["Ga", 0.167, 0.6665, 0.5436], ["Ga", 0.3343, 0.0008, 0.5437], ["Ga", 0.1663, 0.167, 0.544], ["Ga", 0.3323, 0.5005, 0.5443], ["Ga", 0.4997, 0.8339, 0.5438], ["Ga", 0.4994, 0.3335, 0.5437], ["Ga", 0.6659, 0.6663, 0.5438], ["Ga", 0.8335, 0.9992, 0.5436], ["Ga", 0.6663, 0.167, 0.5436], ["Ga", 0.8333, 0.4992, 0.5436], ["Ga", 0.9998, 0.8345, 0.5438], ["Ga", 0.0004, 0.3337, 0.5439], ["N", 0.0, 0.5, 0.5301], ["N", 0.1667, 0.8333, 0.5301], ["N", 0.0, 0.0, 0.5301], ["N", 0.1667, 0.3333, 0.5301], ["N", 0.3333, 0.6667, 0.5301], ["N", 0.3333, 0.1667, 0.5301], ["N", 0.5, 0.5, 0.5301], ["N", 0.6667, 0.8333, 0.5301], ["N", 0.5, 0.0, 0.5301], ["N", 0.6667, 0.3333, 0.5301], ["N", 0.8333, 0.6667, 0.5301], ["N", 0.8333, 0.1667, 0.5301], ["Ga", 0.0, 0.5, 0.4883], ["Ga", 0.1667, 0.8333, 0.4883], ["Ga", 0.0, 0.0, 0.4883], ["Ga", 0.1667, 0.3333, 0.4883], ["Ga", 0.3333, 0.6667, 0.4883], ["Ga", 0.3333, 0.1667, 0.4883], ["Ga", 0.5, 0.5, 0.4883], ["Ga", 0.6667, 0.8333, 0.4883], ["Ga", 0.5, 0.0, 0.4883], ["Ga", 0.6667, 0.3333, 0.4883], ["Ga", 0.8333, 0.6667, 0.4883], ["Ga", 0.8333, 0.1667, 0.4883], ["N", 0.1667, 0.6667, 0.4746], ["N", 0.3333, 1.0, 0.4746], ["N", 0.1667, 0.1667, 0.4746], ["N", 0.3333, 0.5, 0.4746], ["N", 0.5, 0.8333, 0.4746], ["N", 0.5, 0.3333, 0.4746], ["N", 0.6667, 0.6667, 0.4746], ["N", 0.8333, 1.0, 0.4746], ["N", 0.6667, 0.1667, 0.4746], ["N", 0.8333, 0.5, 0.4746], ["N", 0.0, 0.8333, 0.4746], ["N", 1.0, 0.3333, 0.4746], ["Ga", 0.1667, 0.6667, 0.4328], ["Ga", 0.3333, 1.0, 0.4328], ["Ga", 0.1667, 0.1667, 0.4328], ["Ga", 0.3333, 0.5, 0.4328], ["Ga", 0.5, 0.8333, 0.4328], ["Ga", 0.5, 0.3333, 0.4328], ["Ga", 0.6667, 0.6667, 0.4328], ["Ga", 0.8333, 1.0, 0.4328], ["Ga", 0.6667, 0.1667, 0.4328], ["Ga", 0.8333, 0.5, 0.4328], ["Ga", 0.0, 0.8333, 0.4328], ["Ga", 1.0, 0.3333, 0.4328], ["N", 0.0, 0.5, 0.4191], ["N", 0.1667, 0.8333, 0.4191], ["N", 0.0, 0.0, 0.4191], ["N", 0.1667, 0.3333, 0.4191], ["N", 0.3333, 0.6667, 0.4191], ["N", 0.3333, 0.1667, 0.4191], ["N", 0.5, 0.5, 0.4191], ["N", 0.6667, 0.8333, 0.4191], ["N", 0.5, 0.0, 0.4191], ["N", 0.6667, 0.3333, 0.4191], ["N", 0.8333, 0.6667, 0.4191], ["N", 0.8333, 0.1667, 0.4191], ["Ga", 0.0, 0.5, 0.3773], ["Ga", 0.1667, 0.8333, 0.3773], ["Ga", 0.0, 0.0, 0.3773], ["Ga", 0.1667, 0.3333, 0.3773], ["Ga", 0.3333, 0.6667, 0.3773], ["Ga", 0.3333, 0.1667, 0.3773], ["Ga", 0.5, 0.5, 0.3773], ["Ga", 0.6667, 0.8333, 0.3773], ["Ga", 0.5, 0.0, 0.3773], ["Ga", 0.6667, 0.3333, 0.3773], ["Ga", 0.8333, 0.6667, 0.3773], ["Ga", 0.8333, 0.1667, 0.3773], ["N", 0.1667, 0.6667, 0.3637], ["N", 0.3333, 1.0, 0.3637], ["N", 0.1667, 0.1667, 0.3637], ["N", 0.3333, 0.5, 0.3637], ["N", 0.5, 0.8333, 0.3637], ["N", 0.5, 0.3333, 0.3637], ["N", 0.6667, 0.6667, 0.3637], ["N", 0.8333, 1.0, 0.3637], ["N", 0.6667, 0.1667, 0.3637], ["N", 0.8333, 0.5, 0.3637], ["N", 0.0, 0.8333, 0.3637], ["N", 1.0, 0.3333, 0.3637], ["H", 0.3333, 1.0, 0.3419], ["H", 0.1667, 0.1667, 0.3419], ["H", 0.3333, 0.5, 0.3419], ["H", 0.5, 0.8333, 0.3419], ["H", 0.6667, 0.6667, 0.3419], ["H", 0.6667, 0.1667, 0.3419], ["H", 0.8333, 0.5, 0.3419], ["H", 0.0, 0.8333, 0.3419], ["H", 1.0, 0.3333, 0.3419], ["Ga", 0.0033, 0.4962, 0.998], ["Ga", 0.1665, 0.8337, 0.9998], ["Ga", 0.0032, 0.0023, 0.0006], ["Ga", 0.1698, 0.3341, 0.9999], ["Ga", 0.3332, 0.6661, 0.0002], ["Ga", 0.3402, 0.1692, 0.9974], ["Ga", 0.5066, 0.5163, 0.0024], ["Ga", 0.6547, 0.8128, 0.0011], ["Ga", 0.4998, 0.9963, 0.0006], ["Ga", 0.6717, 0.3337, 0.9997], ["Ga", 0.8383, 0.6657, 0.0023], ["Ga", 0.8328, 0.1627, 0.9992], ["N", 0.1643, 0.6657, 0.0133], ["N", 0.3341, 0.0004, 0.0132], ["N", 0.1721, 0.168, 0.0129], ["N", 0.3325, 0.4994, 0.0144], ["N", 0.4986, 0.8285, 0.0147], ["N", 0.5061, 0.3419, 0.0119], ["N", 0.678, 0.6663, 0.0179], ["N", 0.8272, 0.9917, 0.0117], ["N", 0.6681, 0.1656, 0.0133], ["N", 0.839, 0.4979, 0.0133], ["N", 0.0026, 0.8365, 0.0142], ["N", 0.0002, 0.3292, 0.0136], ["Ga", 0.1657, 0.6663, 0.0549], ["Ga", 0.333, 0.0001, 0.0549], ["Ga", 0.1682, 0.1674, 0.0549], ["Ga", 0.3326, 0.4998, 0.0557], ["Ga", 0.4995, 0.8325, 0.0558], ["Ga", 0.5009, 0.3345, 0.0546], ["Ga", 0.6683, 0.6669, 0.0576], ["Ga", 0.832, 0.9986, 0.0546], ["Ga", 0.6671, 0.1665, 0.0551], ["Ga", 0.8345, 0.4995, 0.0551], ["Ga", 0.0005, 0.8339, 0.0556], ["Ga", 0.0001, 0.3333, 0.055], ["N", 0.0, 0.5, 0.0691], ["N", 0.1667, 0.8333, 0.0691], ["N", 0.0, 0.0, 0.0691], ["N", 0.1667, 0.3333, 0.0691], ["N", 0.3333, 0.6667, 0.0691], ["N", 0.3333, 0.1667, 0.0691], ["N", 0.5, 0.5, 0.0691], ["N", 0.6667, 0.8333, 0.0691], ["N", 0.5, 0.0, 0.0691], ["N", 0.6667, 0.3333, 0.0691], ["N", 0.8333, 0.6667, 0.0691], ["N", 0.8333, 0.1667, 0.0691], ["Ga", 0.0, 0.5, 0.1109], ["Ga", 0.1667, 0.8333, 0.1109], ["Ga", 0.0, 0.0, 0.1109], ["Ga", 0.1667, 0.3333, 0.1109], ["Ga", 0.3333, 0.6667, 0.1109], ["Ga", 0.3333, 0.1667, 0.1109], ["Ga", 0.5, 0.5, 0.1109], ["Ga", 0.6667, 0.8333, 0.1109], ["Ga", 0.5, 0.0, 0.1109], ["Ga", 0.6667, 0.3333, 0.1109], ["Ga", 0.8333, 0.6667, 0.1109], ["Ga", 0.8333, 0.1667, 0.1109], ["N", 0.1667, 0.6667, 0.1246], ["N", 0.3333, 1.0, 0.1246], ["N", 0.1667, 0.1667, 0.1246], ["N", 0.3333, 0.5, 0.1246], ["N", 0.5, 0.8333, 0.1246], ["N", 0.5, 0.3333, 0.1246], ["N", 0.6667, 0.6667, 0.1246], ["N", 0.8333, 1.0, 0.1246], ["N", 0.6667, 0.1667, 0.1246], ["N", 0.8333, 0.5, 0.1246], ["N", 0.0, 0.8333, 0.1246], ["N", 1.0, 0.3333, 0.1246], ["Ga", 0.1667, 0.6667, 0.1664], ["Ga", 0.3333, 1.0, 0.1664], ["Ga", 0.1667, 0.1667, 0.1664], ["Ga", 0.3333, 0.5, 0.1664], ["Ga", 0.5, 0.8333, 0.1664], ["Ga", 0.5, 0.3333, 0.1664], ["Ga", 0.6667, 0.6667, 0.1664], ["Ga", 0.8333, 1.0, 0.1664], ["Ga", 0.6667, 0.1667, 0.1664], ["Ga", 0.8333, 0.5, 0.1664], ["Ga", 0.0, 0.8333, 0.1664], ["Ga", 1.0, 0.3333, 0.1664], ["N", 0.0, 0.5, 0.1801], ["N", 0.1667, 0.8333, 0.1801], ["N", 0.0, 0.0, 0.1801], ["N", 0.1667, 0.3333, 0.1801], ["N", 0.3333, 0.6667, 0.1801], ["N", 0.3333, 0.1667, 0.1801], ["N", 0.5, 0.5, 0.1801], ["N", 0.6667, 0.8333, 0.1801], ["N", 0.5, 0.0, 0.1801], ["N", 0.6667, 0.3333, 0.1801], ["N", 0.8333, 0.6667, 0.1801], ["N", 0.8333, 0.1667, 0.1801], ["Ga", 0.0, 0.5, 0.2219], ["Ga", 0.1667, 0.8333, 0.2219], ["Ga", 0.0, 0.0, 0.2219], ["Ga", 0.1667, 0.3333, 0.2219], ["Ga", 0.3333, 0.6667, 0.2219], ["Ga", 0.3333, 0.1667, 0.2219], ["Ga", 0.5, 0.5, 0.2219], ["Ga", 0.6667, 0.8333, 0.2219], ["Ga", 0.5, 0.0, 0.2219], ["Ga", 0.6667, 0.3333, 0.2219], ["Ga", 0.8333, 0.6667, 0.2219], ["Ga", 0.8333, 0.1667, 0.2219], ["N", 0.1667, 0.6667, 0.2355], ["N", 0.3333, 1.0, 0.2355], ["N", 0.1667, 0.1667, 0.2355], ["N", 0.3333, 0.5, 0.2355], ["N", 0.5, 0.8333, 0.2355], ["N", 0.5, 0.3333, 0.2355], ["N", 0.6667, 0.6667, 0.2355], ["N", 0.8333, 1.0, 0.2355], ["N", 0.6667, 0.1667, 0.2355], ["N", 0.8333, 0.5, 0.2355], ["N", 0.0, 0.8333, 0.2355], ["N", 1.0, 0.3333, 0.2355], ["H", 0.3333, 1.0, 0.2573], ["H", 0.1667, 0.1667, 0.2573], ["H", 0.3333, 0.5, 0.2573], ["H", 0.5, 0.8333, 0.2573], ["H", 0.6667, 0.6667, 0.2573], ["H", 0.6667, 0.1667, 0.2573], ["H", 0.8333, 0.5, 0.2573], ["H", 0.0, 0.8333, 0.2573], ["H", 1.0, 0.3333, 0.2573], ["O", 0.6577, 0.5087, 0.7284], ["O", 0.1495, 0.6678, 0.6816], ["O", 0.7069, 0.8396, 0.8774], ["O", 0.765, 0.8161, 0.9322], ["Ga", 0.6725, 0.7479, 0.784], ["Ga", 0.3582, 0.8879, 0.8713], ["Ga", 0.6541, 0.6345, 0.9446], ["O", 0.3857, 0.0668, 0.8067], ["Ga", 0.8072, 0.4822, 0.7178], ["Ga", 0.988, 0.6617, 0.6581], ["Ga", 0.5993, 0.8445, 0.7223], ["O", 0.666, 0.0795, 0.8046], ["Ga", 0.9756, 0.1674, 0.6597], ["Ga", 0.9385, 0.2236, 0.8858], ["Ga", 0.8104, 0.1966, 0.7066], ["O", 0.4377, 0.3342, 0.8241], ["O", 0.5108, 0.0406, 0.8572], ["Ga", 0.1049, 0.5536, 0.7745], ["O", 0.1568, 0.1119, 0.8409], ["O", 0.1667, 0.8357, 0.6366], ["Ga", 0.2857, 0.5189, 0.7201], ["O", 0.8197, 0.5227, 0.6804], ["O", 0.4461, 0.9789, 0.7564], ["Ga", 0.8161, 0.3736, 0.7744], ["Ga", 0.0879, 0.8312, 0.7147], ["Ga", 0.5623, 0.1528, 0.8229], ["Ta", 0.256, 0.2946, 0.8288], ["O", 0.8509, 0.805, 0.7714], ["O", 0.1638, 0.3347, 0.9602], ["O", 0.9329, 0.8275, 0.8488], ["Ga", 0.1199, 0.4853, 0.6665], ["O", 0.6779, 0.2937, 0.851], ["O", 0.5581, 0.4694, 0.928], ["Ga", 0.4871, 0.0182, 0.9305], ["O", 0.9965, 0.4675, 0.9582], ["O", 0.2979, 0.5029, 0.6803], ["Ga", 0.0147, 0.1754, 0.9421], ["O", 0.6208, 0.0077, 0.9065], ["O", 0.7109, 0.0512, 0.7344], ["O", 0.9678, 0.3609, 0.7865], ["Ga", 0.156, 0.0093, 0.6597], ["Ga", 0.6644, 0.5042, 0.6568], ["O", 0.3172, 0.7084, 0.8601], ["O", 0.1633, 0.8144, 0.7489], ["Ga", 0.6434, 0.1731, 0.8841], ["Ga", 0.5007, 0.6778, 0.6614], ["O", 0.1919, 0.3087, 0.7936], ["Ga", 0.0238, 0.2389, 0.7753], ["O", 0.9885, 0.3188, 0.685], ["O", 0.551, 0.6585, 0.9726], ["O", 0.2274, 0.408, 0.854], ["O", 0.35, 0.7003, 0.6402], ["O", 0.853, 0.1734, 0.9588], ["Ga", 0.7843, 0.4817, 0.8517], ["O", 0.6479, 0.3142, 0.7917], ["O", 0.4765, 0.6405, 0.7264], ["O", 0.7691, 0.8478, 0.7218], ["O", 0.5271, 0.8397, 0.6853], ["O", 0.3341, 0.994, 0.6788], ["Ga", 0.614, 0.0079, 0.7685], ["Ga", 0.7587, 0.6898, 0.7088], ["Ga", 0.317, 0.3338, 0.6625], ["O", 0.8226, 0.1413, 0.6357], ["Ta", 0.1928, 0.5088, 0.9332], ["O", 0.0154, 0.0298, 0.6399], ["O", 0.1537, 0.3265, 0.6404], ["O", 0.6394, 0.636, 0.6783], ["O", 0.688, 0.3249, 0.9596], ["O", 0.5167, 0.5921, 0.8539], ["O", 0.9795, 0.5803, 0.8555], ["O", 0.0171, 0.5196, 0.6382], ["O", 0.5549, 0.553, 0.7791], ["Ga", 0.9076, 0.9723, 0.7476], ["O", 0.351, 0.5623, 0.91], ["O", 0.5014, 0.9563, 0.9636], ["Ga", 0.4963, 0.4932, 0.7412], ["O", 0.1265, 0.6116, 0.9124], ["O", 0.2077, 0.6584, 0.8034], ["O", 0.4735, 0.3176, 0.6806], ["O", 0.9127, 0.6802, 0.7265], ["O", 0.6267, 0.329, 0.6379], ["Ga", 0.1045, 0.9333, 0.832], ["O", 0.732, 0.5704, 0.8239], ["Ga", 0.6696, 0.987, 0.6574], ["O", 0.0283, 0.8112, 0.9107], ["Ga", 0.3599, 0.5719, 0.8718], ["O", 0.3107, 0.1428, 0.7513], ["O", 0.32, 0.1598, 0.6388], ["O", 0.8265, 0.6715, 0.9628], ["Ga", 0.2999, 0.8195, 0.6612], ["O", 0.8296, 0.6428, 0.6361], ["O", 0.1523, 0.5228, 0.7402], ["Ga", 0.1639, 0.7763, 0.928], ["O", 0.9374, 0.5687, 0.7767], ["O", 0.3141, 0.3701, 0.7319], ["O", 0.1821, 0.171, 0.6849], ["O", 0.0312, 0.8371, 0.6788], ["O", 0.8963, 0.0602, 0.7872], ["O", 0.1145, 0.8912, 0.7947], ["Ga", 0.8381, 0.3224, 0.9419], ["O", 0.1834, 0.8442, 0.8538], ["Ga", 0.5904, 0.4396, 0.8024], ["Ga", 0.1898, 0.173, 0.7258], ["Ta", 0.5026, 0.173, 0.6664], ["O", 0.0626, 0.9734, 0.7304], ["O", 0.7096, 0.8315, 0.8202], ["O", 0.122, 0.8282, 0.9614], ["Ta", 0.2998, 0.995, 0.771], ["O", 0.2847, 0.6334, 0.9626], ["O", 0.6474, 0.1877, 0.6882], ["O", 0.7731, 0.6051, 0.8784], ["O", 0.0228, 0.1723, 0.7395], ["O", 0.4755, 0.4929, 0.6393], ["Ga", 0.9504, 0.8406, 0.9442], ["O", 0.8139, 0.3401, 0.7348], ["O", 0.0769, 0.331, 0.9114], ["Ta", 0.7082, 0.7142, 0.8533], ["O", 0.6426, 0.8264, 0.6376], ["O", 0.0122, 0.0173, 0.9602], ["O", 0.8171, 0.0556, 0.6843], ["Ga", 0.7972, 0.0342, 0.821], ["O", 0.9204, 0.0756, 0.9084], ["O", 0.8687, 0.153, 0.8508], ["O", 0.5901, 0.8314, 0.7653], ["O", 0.82, 0.2895, 0.9017], ["O", 0.5262, 0.1836, 0.9115], ["O", 0.3773, 0.1737, 0.9596], ["Ga", 0.1563, 0.6648, 0.8388], ["Ga", 0.9818, 0.7491, 0.7692], ["Ga", 0.9731, 0.7294, 0.8763], ["O", 0.3288, 0.8972, 0.9096], ["Ga", 0.5253, 0.3028, 0.9396], ["Ga", 0.7372, 0.9368, 0.9107], ["O", 0.5211, 0.0228, 0.6397]]}, "definitions": "The barrier for holes is the channel's valence edge less the insulator's, and that for electrons is the insulator's conduction edge less the channel's. By our own rule, the glass's valence edge passes over one filled level for every 20 anions, which in oxides usually puts it 0.2 to 0.7 eV under the highest, and with nitrogen can put it further. Its conduction edge passes over up to as many empty levels that are spread over fewer than ten atoms.", "run_times": ["r²SCAN and HSE06 on the channel's crystal (4 atoms): 11 s on 16 vCPUs (Intel Xeon).", "melt, quench and vibrations of the glass with PET-MAD, 6 runs (120 atoms): 2,611 to 5,065 s each on 4 vCPUs (AMD EPYC).", "r²SCAN relaxation of the glass in the DFT code, 6 runs (120 atoms): 136 to 478 s each on 16 vCPUs (AMD EPYC, Intel Xeon).", "levels of the glass in the DFT code, once with HSE06 and twice with dielectric-dependent PBE0, 6 runs (120 atoms): 366 to 683 s each on 16 vCPUs (AMD EPYC).", "melt and quench of the insulator on the channel with PET-MAD, 10 runs (302 atoms): 941 to 3,780 s each on 16 vCPUs (AMD EPYC, Intel Xeon).", "r²SCAN relaxation of the stack in the DFT code, 10 runs (392 atoms): 426 to 1,623 s each on 16 vCPUs (AMD EPYC, Intel Xeon)."]}